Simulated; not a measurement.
{"formula": "K2PtAs2", "space_group": "Cmcm", "property": "lattice thermal conductivity", "of": {"temperature_K": 600}, "method": {"name": "the phonons' Boltzmann equation with three-phonon, four-phonon and isotope scattering, and wave-like tunnelling between branches, on forces from r²SCAN+rVV10", "program": "The DFT code, phono3py 4.13 and FourPhonon 1.3, with our own scripts for the force constants", "known_error": "In our tests near 300 K, some in PBEsol, crystals that were too anharmonic for this method or had imaginary modes came out at 0.3 to 4 times the measured value."}, "notes": ["The crystal is taken as perfectly ordered, and any mixing of its elements on one kind of site, as in a solid solution, would usually lower the conductivity, and greatly if their masses differ widely.", "Wavevectors q are in the reciprocal axes of the conventional cell.", "The values leave out spin–orbit coupling."], "caution": "Some of these results are doubtful; see the notes after them.", "values": {"conductivity_W_per_m_K": null}, "structure": {"cell": {"a": 6.339, "b": 14.304, "c": 6.02}, "sites": [["K", "4c", 0, 0.203, 0.25], ["K", "4c", 0, 0.5806, 0.25], ["Pt", "4a", 0, 0, 0], ["As", "8g", 0.1913, 0.888, 0.25]], "relaxed_in": "r²SCAN+rVV10", "starting_structure": "a calculated one from the Materials Project"}, "ground_state": {"method": "r²SCAN+rVV10", "program": "dft", "energy_above_hull_meV_per_atom": 8, "magnetic_order": "none"}, "notes_on_the_results": {"notes": ["The conductivity isn't settled, since in displacements as large as thermal motion's at 600 K the cubic forces are 32.6% of the harmonic ones, and we trust force constants of the lattice at rest only up to 30%. The fitted force constants give no imaginary phonon.", "Its phonons' widths are on average 17.1% of their frequencies, counting none as over 100%, where we trust this perturbation theory only up to 8%. Without four-phonon scattering, whose calculated rates are unsure once they are so high, the mean width would be 9.6%. The solution itself came to 0.38 W/(m K), as a mean over directions. That and the figures below may be far off, and count as no values. In our tests, crystals that were too anharmonic mostly came out at 0.4 to 0.9 times their measured conductivities, but CuI at 4 times. The force constants were fitted to the forces in 128 randomly displaced supercells, with Born charges found by perturbation theory with r²SCAN.", "By direction, the solution came to 0.36 W/(m K) along a, 0.37 along b and 0.40 along c.", "The heat capacity is 1.50 MJ/(m³ K). In displacements as large as classical thermal motion's, the cubic forces are 33% of the harmonic ones. The strongest bonds set that figure, which says little of a loosely held atom. Over all the modes, most of which carry little heat, the phonons' widths are on average 17.1% of their frequencies, and would be 9.6% without four-phonon scattering. Four-phonon collisions make 29% of the scattering of those that carry the heat.", "Half of the heat is carried by phonons below 21 cm⁻¹, and nine tenths below 100, in a spectrum that reaches 291 and whose widest gap runs from 208 to 273. Half is carried by free paths of over 5.8 nm, in modes that hold 0.47% of the heat capacity. Half is carried by phonons that are faster than 1.5 km/s, and half by those that live longer than 3.9 ps. These medians follow whichever modes still carry the heat, so more scattering can raise them.", "By frequency, in steps of 20 cm⁻¹ from zero, the shares of the heat are 48, 19, 13, 5, 4, 4 and 2%, with 4% above 140. By branch, counted from the lowest at each wavevector, the first 6 carry 20, 28, 16, 11, 4 and 2%, and the other 24 together 19%.", "These are the 8 modes with the largest shares of the heat on this mesh of 990 wavevectors, each with its number of equivalent wavevectors, its frequency, speed and lifetime, and their joint share: branch 2 at q = (0, 1/5, 0), ×2, 9 cm⁻¹, 1.8 km/s, 87 ps, 6.2%; branch 2 at q = (0, 0, 1/11), ×2, 10 cm⁻¹, 1.9 km/s, 47 ps, 4.1%; branch 3 at q = (0, 1/5, 0), ×2, 13 cm⁻¹, 2.8 km/s, 21 ps, 3.5%; branch 3 at q = (1/9, 0, 0), ×2, 16 cm⁻¹, 2.5 km/s, 15 ps, 2.6%; branch 1 at q = (0, 1/5, 0), ×2, 9 cm⁻¹, 1.8 km/s, 37 ps, 2.6%; branch 2 at q = (1/9, 1/5, 1/11), ×8, 17 cm⁻¹, 1.7 km/s, 8.7 ps, 2.0%; branch 1 at q = (1/9, 0, 1/11), ×4, 14 cm⁻¹, 1.8 km/s, 13 ps, 1.9%; branch 2 at q = (0, 2/5, 0), ×2, 17 cm⁻¹, 1.6 km/s, 42 ps, 1.8%. The modes nearest Γ also stand for the longer waves that the mesh misses, so their shares, and those of the lowest frequencies, depend on the mesh. The four-phonon rates are sampled at random, so the lifetime and share of a mode that is scattered mostly that way can be far off.", "It would be 42% higher without four-phonon scattering, the same with one isotope of each element, and the same by relaxation times, which treat every collision as resisting the flow. Tunnelling between modes gives 40% of it, or 0.15 W/(m K), which is left out of the shares of the heat above. Our own correction for the longest sound waves, which phono3py's mesh samples poorly, gives 9% of the conductivity. In grains of 100 nm, whose walls scatter every phonon, it is 0.34 W/(m K), or 89% as much. That includes 0.15 W/(m K) of tunnelling, which was calculated again with the walls' scattering added to the modes' widths. Of the heat in those grains, tunnelling aside, half is carried below 31 cm⁻¹ and nine tenths below 107, and the lowest three branches carry 57%. With tunnelling, the conductivity within such a grain is 0.34 W/(m K) along a, 0.31 along b and 0.36 along c. Tunnelling isn't calculated again for the mean values without four-phonon scattering and with one isotope of each element, but is held at 0.15 W/(m K).", "By the fitted force constants, the lowest optical mode at Γ is 29 cm⁻¹, moving the atoms mostly along a, with 90% of its kinetic energy on Pt and 10% on As; and the lowest mode of the waves that double the cell, at q = (0, 0, 1/2), is 24 cm⁻¹, moving the atoms mostly along a, with 79% of its kinetic energy on Pt and 16% on As. Under 40 cm⁻¹ the fit can be off by tens of cm⁻¹, and can hide a weak instability. A mode can be low because its atoms are heavy, so these shares needn't show which atom is held most loosely.", "At 600 K its phonons are strongly damped. Heat then also shifts their frequencies, which is left out, and can change the value by a third or more.", "A separate calculation of its harmonic spectrum, by frozen waves, found no imaginary mode at its own wavevectors.", "The remaining notes are on the crystal's structure and ground state.", "In r²SCAN+rVV10, a gap as narrow as this crystal's is often half the real one, or less."]}, "run_times": {"this_property": ["Drawing of randomly displaced supercells: 1 s on 4 vCPUs (Intel Xeon).", "r²SCAN+rVV10 single point, 132 runs: from 14 s (30 atoms, 24 k-points) to 67 s (50 atoms, 36 k-points) on 16 vCPUs, summing to 64 min.", "r²SCAN DFPT permittivity and Born charges with their ground state (10 atoms, 144 k-points, further k-points of its own for the field's response): 1.9 min on 16 vCPUs (AMD EPYC).", "phono3py and FourPhonon, phonon Boltzmann transport with three-phonon scattering and randomly sampled four-phonon processes, after a fit of force constants to given forces (10 atoms, 990 three-phonon q-points): 3.5 min on 16 vCPUs (AMD EPYC).", "Together these used 18 vCPU-hours."]}}